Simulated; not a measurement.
{"formula": "Ca2Zn3Ga2", "space_group": "C2/m", "property": "electric field gradients and quadrupole couplings", "method": {"name": "r²SCAN", "program": "dft", "known_error": "In our tests on 74 crystals, 83 quadrupole couplings of various elements lay typically 10% from the measured ones, and within 25% four times in five, though small ones can be far off."}, "notes": ["The gradients are for atoms at rest. Vzz is the tensor's principal value of largest size. A coupling is the size of eQVzz/h, for the isotope's tabulated quadrupole moment Q (Stone, IAEA, INDC(NDS)-0833, 2021). A site's number counts its element's sites in the structure's order."], "caution": "Some of these results are doubtful; see the notes after them.", "structure": {"cell": {"a": 10.757, "b": 4.312, "c": 6.668, "beta": 115.46}, "sites": [["Ca", "4i", 0.3484, 0, 0.2339], ["Zn", "2a", 0, 0, 0], ["Zn", "4i", 0.0926, 0, 0.421], ["Ga", "4i", 0.3559, 0, 0.7545]], "relaxed_in": "r²SCAN", "starting_structure": "a calculated one from the Alexandria database"}, "values": {"sites": {"Ca": {"Vzz_1e21_V_per_m2": 0.86, "asymmetry": 0.09, "isotope": "43Ca", "quadrupole_coupling_size_MHz": 0.845, "highest_NQR_line_MHz": 0.181}, "Zn1": {"Vzz_1e21_V_per_m2": 3.33, "asymmetry": 0.44, "isotope": "67Zn", "quadrupole_coupling_size_MHz": 9.82, "highest_NQR_line_MHz": 2.85}, "Zn2": {"Vzz_1e21_V_per_m2": 2.19, "asymmetry": 0.27, "isotope": "67Zn", "quadrupole_coupling_size_MHz": 6.45, "highest_NQR_line_MHz": 1.91}, "Ga": {"Vzz_1e21_V_per_m2": 6.2, "asymmetry": 0.98, "isotope": "69Ga", "quadrupole_coupling_size_MHz": 25.6, "highest_NQR_line_MHz": 14.7}}}, "ground_state": {"method": "r²SCAN", "program": "dft", "energy_above_hull_meV_per_atom": 70, "magnetic_order": "none"}, "notes_on_the_results": {"notes": ["By Löwdin's projections, Ga's p orbital along the axis of Vzz holds 0.87 electrons, and the two across it 1.09 each on average. These counts move charge from anions to cations, so they compare only between sites with like neighbours, and to about 0.03 electron. In our tests such counts followed large changes of a gradient, but not always those of about 10%.", "At Ca, Zn1 and Zn2, a coarser mesh of k-points may change the gradient by up to a quarter, or by 0.04 × 10²¹ V/m² where it is small.", "Where the asymmetry is near 1, Vzz's sign and axis say little."]}, "run_times": {"this_property": ["r²SCAN single point with electric field gradients, 2 runs (7 atoms): 17 s (1,470 k-points) and 31 s (2,916 k-points) on 16 vCPUs (AMD EPYC).", "r²SCAN single point (7 atoms, 672 k-points): 12 s on 16 vCPUs (AMD EPYC).", "Together these used 16 vCPU-minutes."]}}